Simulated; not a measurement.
{"formula": "HgSe", "space_group": "Pm-3n", "property": "orbital make-up of the electronic states", "method": {"name": "r²SCAN+rVV10, with Löwdin's projections of the states", "program": "our DFT code", "known_error": "In our tests on 61 crystals, our DFT code and VASP agreed within 0.05 eV on a centre and 1 point on a share nine times in ten, but another choice of orbitals often changes a share by 10 to 60% of itself, and typically moves a centre by 0.1 eV, or by 0.3 for an early metal's d and 0.7 for a metal's p."}, "notes": ["Our DFT code projects the states on free atoms' orbitals, made orthogonal by Löwdin's method, and our own script averages over energy, so counts and shares are approximate.", "A shell's centre is the mean energy of the middle 80% of its filled states, over all its element's atoms, and its marks are the means around their 10% and 90% points. Its count includes its share of the bonds, so a formally empty shell has one too.", "Energies are from the Fermi level, and states are counted down to −17 eV. A shell may have gaps between its marks, so its centre is a mean and needn't be a level. Weight in a distant band can pull a mark far out, and the centre too.", "Densities of states are of both spins, and are converged to about 5%, except beside narrow peaks and in dips. Those at the Fermi level are averaged over about 0.1 eV, so beside a steep edge they take in its tail.", "The rest of the states lies in shells that aren't named, such as most elements' outer s, or in no orbital, as between the atoms. Most metals' empty p shells aren't projected on, so their neighbours' counts and shares take in part of that weight.", "These states are calculated without spin–orbit coupling, which would split Hg 5d and Se 4p."], "caution": "Some of these results are doubtful; see the notes after them.", "values": {"filled_shells": {"Hg 5d": {"electrons_per_atom": 10.0, "centre_eV": -6.57, "lower_mark_eV": -7.1, "upper_mark_eV": -5.4}, "Se 4p": {"electrons_per_atom": 4.9, "centre_eV": -2.43, "lower_mark_eV": -6.3, "upper_mark_eV": -0.7}}, "states_at_the_fermi_level_per_eV_per_atom": 0.006, "mean_states_per_eV_per_atom_in_ranges_from_the_fermi_level": {"−1.5 to 0 eV": 0.67, "−0.3 to 0 eV": 0.3, "0 to 0.3 eV": 0.003, "0 to 1.5 eV": 0.03}, "shares_at_the_fermi_level_percent": {"Se 4p": 85, "Hg 5d": 11, "the rest": 3}, "states_at_the_fermi_level_per_eV_per_atom_of_its_element": {"Hg 5d": 0.001, "Se 4p": 0.01}}, "structure": {"cell": {"a": 7.574}, "sites": [["Hg", "6c", 0.25, 0, 0.5], ["Se", "6d", 0.25, 0.5, 0]], "relaxed_in": "r²SCAN+rVV10", "starting_structure": "a calculated one from the Alexandria database"}, "ground_state": {"method": "r²SCAN+rVV10", "program": "our DFT code", "energy_above_hull_meV_per_atom": 151, "magnetic_order": "none"}, "notes_on_the_results": {"notes": ["Averaged over about 0.1 eV, the curve that gives the ranges' means has 0.057 at its own Fermi level, so the figures at the Fermi level depend much on how the states are smeared and sampled.", "Within 1.5 eV of the Fermi level the density of states, per eV and atom and averaged over about 0.1 eV, is highest (1.54) at −1.00 eV. It stays above half of that from −1.33 to −0.83 eV. Within 1.5 eV of the Fermi level it is lowest (0.002) at +0.20 eV.", "The remaining notes are on the crystal's structure and ground state.", "The crystal lies 151 meV per atom above another structure of this formula, one from the Materials Project in space group P3_221.", "Another structure of this formula, a measured one (COD 9000047) in space group F-43m, lies 127 meV per atom below the crystal.", "The ground state's bands, in r²SCAN+rVV10, touch or overlap only slightly, and that functional can close a real gap."]}, "run_times": {"this_property": ["Our DFT code, r²SCAN+rVV10 single point with density of states (12 atoms, 5×5×5 k-mesh, 9×9×9 k-mesh for the density of states): 22 s on 16 vCPUs (Intel Xeon)."]}}